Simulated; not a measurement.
{"molecule": "Ti(OMe)3(SMe)", "what": "The cross section and rate for the ionisation of (methanethiolato)trimethoxotitanium by electrons, with its polarisability, in the gas", "formula": "C4H12O3STi", "ligands": {"OMe": "methoxo", "SMe": "methanethiolato"}, "about": "Each species is calculated as one molecule in vacuum, in its lowest form found. Molecules are chosen to fill series, and some have never been made.", "series": ["The ions of M(OMe)3(SMe), in the gas", "The ions of Ti(SMe)X3, in the gas", "The ions of Ti(OMe)3X, in the gas", "The ions of Ti(OMe)₄₋ₙ(SMe)ₙ, in the gas"], "method": {"structure": "The lowest form found of the neutral, a singlet, from starts that the learned potential OrbMol-v2 proposed. It was relaxed in ωB97X-D3(BJ), in PySCF.", "cross_section": "The binary-encounter-Bethe (BEB) model of Kim and Rudd (Phys. Rev. A 50, 3954), a formula with no fitted constant, on the binding and kinetic energies of Hartree–Fock orbitals from PySCF 2.15.1. Those are in def2-TZVP. The level with the largest share (96%) of the orbital that ωB97X-D3(BJ)'s ion lacks is moved to ωB97M-V's vertical ionisation energy, as is any that lies above that, and the others keep Hartree–Fock's energies, which are often too deep. The rates depend strongly on those levels, so they're rougher than the peak. It's the total over all the ions that a collision gives, but leaves out excitation followed by autoionisation. Orbitals of like energies are listed together. Atoms beyond Ne have that basis uncontracted, and SBKJC core potentials, after Huo and Kim (Chem. Phys. Lett. 319, 576). Ionisation from those cores is left out.", "on_G₀W₀'s_levels": "The same sum, on ωB97X-D3(BJ)'s orbitals in that basis, with their binding energies from PySCF's G₀W₀ (density-fitted, by analytic continuation), and with no level moved. Each estimates a band of the photoelectron spectrum, without spin–orbit coupling, though beyond about 20 eV a real band often breaks up into satellites. Levels that DFT puts deeper than 40 eV only keep DFT's energies, and are marked so. A level's make-up is Löwdin's, in the free atoms' orbitals.", "dipole_and_polarisability": "ωB97M-V without its VV10 term, in PySCF, with all electrons in x2c-TZVPPall and diffuse functions. The polarisability is the electronic part alone, from the dipole in small static fields."}, "checks_against_measurements": ["On 1 measured peak cross section of a transition metal's compound, BEB on Hartree–Fock's levels is off by 0.30 Å² (2.0%), but that is too few to judge. BEB on G₀W₀'s levels is off by 9.7%.", "The rates, and the cross sections away from the peak, aren't checked.", "On 23 measured first photoelectron bands of transition metals' compounds (mostly closed shells), G₀W₀ is off by a mean of 0.25 eV (2.6%) and at most 0.7 eV, which passes the limit of 5% that was set beforehand. Their deeper levels aren't checked.", "On 16 measured polarisabilities (of hydrides, halides, three metallocenes and OsO4), ωB97M-V is off by a mean of 0.31 Å³ (3.6%), which passes the limit of 6% that was set beforehand, as do its trends. It had no case like this one, so this counts as unchecked."], "vertical_ionisation_energy_eV": {"ωB97M-V": 8.32, "PBE0-D3(BJ)": 8.17, "r²SCAN-D4": 8.05, "B2GP-PLYP-D3(BJ)": 8.2}, "Hartree–Fock_orbitals_[binding_eV,kinetic_eV,electrons]": [[9.2, 22.1, 2, "moved to the ionisation energy"], [10.5, 27.5, 2], [12.2, 51.4, 6], [12.7, 48.9, 4], [12.9, 47.3, 2], [13.2, 33.5, 2], [15.7, 25.7, 4], [16.6, 40.9, 4], [17.0, 39.9, 8], [17.4, 45.0, 6], [22.4, 22.6, 2], [24.9, 44.1, 6], [27.4, 25.0, 2], [35.9, 72.4, 6], [52.9, 66.0, 6], [83.2, 37.7, 2], [306.8, 436.0, 8], [559.2, 794.4, 6]], "BEB_cross_section_Å²": {"10 eV": 0.438, "12 eV": 1.13, "15 eV": 3.13, "20 eV": 7.46, "30 eV": 14.5, "50 eV": 20.6, "70 eV": 22.2, "100 eV": 21.9, "200 eV": 17.8, "500 eV": 10.7, "1000 eV": 6.53}, "its_peak": {"eV": 80, "Å²": 22.3}, "BEB_rate_coefficient_for_Maxwellian_electrons_m³_per_s": {"kT = 2 eV": {"value": 6.7e-16, "with_the_methods'_highest_and_lowest_ionisation_energies": [6.7e-16, 7.6e-16]}, "kT = 3 eV": {"value": 4.7e-15, "with_the_methods'_highest_and_lowest_ionisation_energies": [4.7e-15, 5e-15]}, "kT = 5 eV": {"value": 2.8e-14, "with_the_methods'_highest_and_lowest_ionisation_energies": [2.8e-14, 3e-14]}, "kT = 10 eV": {"value": 1.5e-13, "with_the_methods'_highest_and_lowest_ionisation_energies": [1.5e-13, 1.5e-13]}}, "on_G₀W₀'s_levels": {"G₀W₀_levels_[binding_eV,kinetic_eV,electrons,make-up]": [[8.5, 24.6, 2, "81% S 3p"], [9.5, 30.1, 2, "72% S 3p"], [10.6, 56.6, 4, "69% O 2p"], [10.8, 54.9, 2, "62% O 2p"], [11.1, 53.9, 2, "59% O 2p"], [11.4, 54.2, 4, "51% O 2p"], [12.2, 28.7, 2, "41% S 3p, 31% C 2p"], [14.5, 26.3, 4, "57% C 2p, 32% H 1s"], [15.3, 39.5, 6, "42% C 2p, 32% O 2p"], [15.5, 40.2, 8, "39% C 2p, 33% O 2p"], [15.7, 47.2, 4, "42% O 2p, 32% C 2p"], [19.3, 23.6, 2, "44% S 3s"], [22.0, 46.4, 6, "36% C 2s, 31% H 1s"], [23.5, 25.1, 2, "37% C 2s, 30% S 3s"], [30.2, 72.4, 6, "65% O 2s"], [45.0, 64.8, 6, "96% Ti 3p", "DFT's"], [70.2, 37.0, 2, "96% Ti 3s", "DFT's"], [280.7, 435.6, 8, "99% C 1s", "DFT's"], [522.9, 793.8, 6, "100% O 1s", "DFT's"]], "BEB_cross_section_Å²": {"10 eV": 0.425, "12 eV": 1.65, "15 eV": 4.29, "20 eV": 9.88, "30 eV": 17.9, "50 eV": 24.4, "70 eV": 25.9, "100 eV": 25.4, "200 eV": 20.4, "500 eV": 12.1, "1000 eV": 7.4}, "its_peak": {"eV": 76, "Å²": 26.0}, "BEB_rate_coefficient_for_Maxwellian_electrons_m³_per_s": {"kT = 2 eV": 8.6e-16, "kT = 3 eV": 6.2e-15, "kT = 5 eV": 3.7e-14, "kT = 10 eV": 1.8e-13}, "agreement": "Its first level, at 8.49 eV, is 2% above ωB97M-V's vertical ionisation energy. Its peak is 17% above that on Hartree–Fock's levels, and its rate at kT = 3 eV is 33% above theirs."}, "in_ωB97M-V": {"dipole_moment_D": 2.58, "mean_polarisability_Å³": 19.1}, "atoms_in_ωB97X-D3(BJ)_Å": "Ti 0.000 0.000 0.000; C -1.559 2.467 -0.709; O -0.425 1.664 -0.486; H -1.956 2.838 0.252; H -2.353 1.897 -1.221; H -1.284 3.332 -1.336; C 2.821 0.445 -0.891; O 1.711 -0.283 -0.426; H 3.256 -0.055 -1.772; H 2.531 1.472 -1.174; H 3.593 0.499 -0.104; C -1.262 -2.463 -1.277; O -1.116 -1.202 -0.675; H -0.279 -2.913 -1.496; H -1.817 -3.135 -0.601; H -1.828 -2.366 -2.219; C 1.096 1.043 2.658; S -0.250 -0.124 2.281; H 0.971 1.396 3.692; H 1.066 1.919 1.993; H 2.073 0.550 2.566", "run_times": ["ωB97X-D3(BJ) relaxations of a neutral species, with its vibrations, and its single points in four functionals and with spin–orbit coupling, and its ions at that structure, its Hartree–Fock orbitals and its dipole in small fields, in PySCF (21 atoms): 1,923 s on 8 vCPUs (AMD EPYC).", "ωB97X-D3(BJ) single points of a neutral and its cation, with the neutral's Hartree–Fock orbitals and G0W0 levels, in PySCF (21 atoms): 327 s on 8 vCPUs (AMD EPYC)."]}